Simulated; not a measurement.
{"formula": "PaI2Br", "space_group": "Imm2", "property": "Bader charges", "method": {"name": "r²SCAN+rVV10, with Bader's analysis of the density", "program": "our DFT code", "known_error": "In our tests on over 100 crystals, our DFT code's and VASP's mean charges of an element differed by 0.01 e in the median, and by about 0.3 e at most, in perchlorates, where our DFT code's match a calculation with all the electrons."}, "notes": ["A Bader charge is not an oxidation state: in a salt it's usually smaller, and in an alloy it also counts how the atoms share the space.", "Our own script averages the atoms' charges, and gives any maximum of the density on a bond between two like atoms of a non-metal or metalloid to those atoms.", "The values leave out spin–orbit coupling.", "The remaining notes are on the crystal's structure and ground state.", "Few compounds of Pa have been made, so a missing competing phase is likelier than usual.", "A partly filled 5f shell has several states in r²SCAN, and a calculation can end in one that is up to 0.1 eV per atom above the lowest, with another gap and another ranking of the magnetic orders.", "r²SCAN puts the filled 5f levels of protactinium too high and the empty ones too low, so the real gap may be much wider than r²SCAN's, as it was by 1.5 to 2 eV in our tests of three dioxides.", "r²SCAN+rVV10 can choose the wrong magnetic order, or give one to a crystal that really has none."], "caution": "The crystal's structure or ground state is in some doubt; see the notes after the results.", "values": {"mean_charges_e": {"Pa": 1.86, "I": -0.6, "Br": -0.66}, "mean_basin_volumes_Å3": {"Pa": 24.6, "I": 44.5, "Br": 36.3}}, "structure": {"cell": {"a": 3.914, "b": 11.015, "c": 6.959}, "sites": [["Pa", "2a", 0, 0, 0], ["I", "4d", 0, 0.3144, 0.3083], ["Br", "2b", 0, 0.5, 0.8109]], "relaxed_in": "r²SCAN+rVV10", "starting_structure": "a calculated one from the Alexandria database"}, "ground_state": {"method": "r²SCAN+rVV10", "program": "our DFT code", "energy_above_hull_meV_per_atom": 37, "magnetic_order": "antiferromagnetic"}, "notes_on_the_results": {"notes": ["The remaining notes are on the crystal's structure and ground state.", "The ground state's moments on protactinium are the spins alone, without the orbital moments that spin–orbit coupling brings. The real moments on protactinium, and their order, may be quite different, or they may vanish."]}, "run_times": {"this_property": ["Our DFT code, r²SCAN+rVV10 single point with Bader charges (8 atoms, 144 k-points, spin-polarised): 22 s on 16 vCPUs (Intel Xeon)."]}}